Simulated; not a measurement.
{"formula": "RbOsOCl4", "space_group": "C2/m", "property": "effective masses", "method": {"name": "r²SCAN+rVV10 without spin–orbit coupling or phonons, as the bare bands' conductivity masses, averaged over each edge's carriers at 300 K", "program": "The DFT code and BoltzTraP2 26.3.1"}, "notes": ["A carrier's mass is the harmonic mean over directions.", "The distance to the next band is the least at one k-point, among the states within 0.1 eV of the edge.", "The masses are averaged over magnetic domains.", "Spin–orbit coupling on its heavy atoms can change the masses markedly.", "The moments are held in their order, which a real crystal may have lost at 300 K. Another order, even of nearly the same energy, can halve or double a heavy mass.", "Values are capped at 50 mₑ. A heavier mass is only rough, and the interpolation's noise can make it far too light.", "The remaining notes are on the crystal's structure and ground state.", "Without a U, the gap in r²SCAN+rVV10 of a compound with moments on an open d shell can be several times too narrow.", "The magnetic orders were compared without spin–orbit coupling, which is strong on Os, and can change which is lowest.", "r²SCAN+rVV10 can choose the wrong magnetic order, or give one to a crystal that really has none."], "caution": "Some of these results are doubtful; see the notes after them.", "values": {"electron_mass_mₑ": 7.2, "electron_masses_by_direction_mₑ": {"at 4° from [10−1]": 3.9, "at 23° from [101]": 8.2, "along b": 28}, "electron_density_of_states_mass_mₑ": 6.8, "effective_density_of_conduction_states_at_300_K_per_cm3": 4.4e+20, "distance_to_the_next_conduction_band_of_its_spin_eV": 0.56, "hole_mass_mₑ": 0.95, "hole_masses_by_direction_mₑ": {"along b": 0.33, "at 3° from a": 11, "at 3° from the normal to the ab plane": "over 50"}, "hole_density_of_states_mass_mₑ": 4.5, "effective_density_of_valence_states_at_300_K_per_cm3": 2.4e+20, "distance_to_the_next_valence_band_of_its_spin_eV": 0.04}, "structure": {"cell": {"a": 12.07, "b": 3.743, "c": 7.545, "beta": 109.63}, "sites": [["Rb", "2a", 0, 0, 0], ["Os", "2d", 0, 0.5, 0.5], ["O", "2c", 0, 0, 0.5], ["Cl", "4i", 0.3498, 0, 0.205], ["Cl", "4i", 0.3595, 0, 0.6486]], "relaxed_in": "r²SCAN+rVV10", "starting_structure": "a calculated one from the Open Quantum Materials Database"}, "ground_state": {"method": "r²SCAN+rVV10", "program": "dft", "energy_above_hull_meV_per_atom": 19, "magnetic_order": "antiferromagnetic"}, "notes_on_the_results": {"notes": ["Holes: 0.33 mₑ along b, 10.9 at 3° from a and 58 at 3° from the normal to the ab plane, with a harmonic mean of 0.95. Their density-of-states mass, with all bands and valleys, is 4.47 mₑ. At the edge's own wavevector, the next band of its spin lies 0.10 eV lower. Among the states within 0.1 eV of the edge, that vertical distance falls to about 0.04 eV.", "The gap of these bands, 0.42 eV, is well under HSE06's, 1.50, so their edges may be other states than the real ones, or have other shapes.", "The magnetic cell is twice as large as the crystal's primitive cell. That folds the bands, so the next band can be the same one, brought from another wavevector.", "The remaining notes are on the crystal's structure and ground state.", "The crystal's strongest bonds, judged by their lengths, formed layers before its relaxation, and now form a three-dimensional network."], "on_the_method": {"known_error": "We have no test on magnets or on bands as narrow as its electrons', whose masses depend strongly on the functional, and whose real carriers often hop as small polarons."}}, "run_times": {"this_property": ["r²SCAN+rVV10 single point with band energies, 5 runs (14 atoms, 192 k-points, spin-polarised): from 57 s (bands at 88 k-points) to 70 s (bands at 320 k-points) on 16 vCPUs (Intel Xeon), summing to 5.4 min.", "BoltzTraP2, band interpolation and Boltzmann transport (14 atoms, 6 bands, 618 irreducible k-points): 7 s on 4 vCPUs (Intel Xeon).", "Together these used 87 vCPU-minutes."]}}